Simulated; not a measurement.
{"material": "amorphous Be₀.₅Si₀.₅O₁.₂₉N₀.₁₄ on Si", "family": "amorphous insulators on silicon, germanium and other cubic channels", "design": {"channel": "Si", "host": "Be", "guest": "Si", "share": 0.5, "nitrogen": 0.1}, "what": "one periodic stack of amorphous Be₀.₅Si₀.₅O₁.₂₉N₀.₁₄ and Si(001), with two interfaces", "formula": "Be30N10O91Si118", "method": "A stack is periodic, with two abrupt interfaces on Si(001), and has no native oxide, interlayer, hydrogen or fixed charge. The insulator has just enough extra anions to take the electrons of the faces' cut bonds. The insulator was melted and quenched between the faces by the learned potential PET-MAD, with every mass set to 25 u, under restraints that keep the channel whole, its back bonds free of anions, the anions apart and the film unpolarised. Then r²SCAN relaxed it for up to about eight steps at one k-point, with the channel's inner planes held, and lined up the two sides by the potentials at their atoms. The insulator's edges are medians over 6 cells of the glass alone, which PET-MAD quenched and r²SCAN relaxed. They are from PBE0 with 1/ε∞ of exact exchange, in one snapshot of PET-MAD's zero-point and 300 K vibrations. The channel's edges are HSE06's at r²SCAN's lattice, with the valence edge raised as spin–orbit coupling raises r²SCAN's. The code is our DFT code, but for the channel's lattice and spin–orbit shift and the glass's ε∞, which are VASP's.", "check_against_measurements": {"summary": "This method failed its check, against internal photoemission from one group on 12 channels and photoemission from seven groups on silicon. Between channels, a change in the insulator's conduction edge over the channel's valence edge was 0.68 eV off (root mean square), where 0.5 was allowed and predicting no change gives 0.70. A change of insulator was 0.69 eV off for electrons, against 0.64, and 0.87 for holes, against 0.92. Without silica, both were about twice as far off as predicting no change. Against internal photoemission, the conduction edges of insulators other than silica lay 0.5 eV too low on silicon, on average, and 0.5 eV too high on germanium. Barriers for holes were 0.7 eV too high on average, and Al₂O₃'s and HfO₂'s on silicon 0.9 to 2.3 eV too high. Nine of the alloy channels weren't compared, SiGe among them. The channel's gap, which the barrier for electrons subtracts, is unchecked, as are the density, the permittivity and the bonds.", "properties": {}}, "caveats": ["The potential feels no long-range field, and it sets where the ions near the interface end up, and so the interface's dipole. Melting eight pairs again in r²SCAN moved their mean barriers by up to 0.7 eV, and the standard errors leave that out.", "A stack has a gap if r²SCAN gives it over 0.3 eV at its one k-point. The others are averaged in, and the mean is unsound if they are the majority.", "By our own rule, a cell is partly crystallised if its cations' strongest Bragg peak is over half a perfect crystal's. Glassy ones have 0.15 to 0.4 of it, and some lie between.", "The hybrid's gaps of these glasses can miss those of real films by about 2 eV either way. Silica's is 9.9 eV against a measured 8.9 (Afanas'ev and Stesmans, 2000)."], "against_photoemission": "This very pair wasn't compared. In the check's Si₀.₆Hf₀.₄O₂ on Si, the insulator's conduction edge over the channel's valence edge is 0.28 eV above one group's measured value, and the barrier for holes is 1.22 eV above one group's measured value. In the check's SiO₂ on Si, the insulator's conduction edge over the channel's valence edge is 0.11 eV below the median of 3 series of measurements (whose values span 0.2 eV), and the barrier for holes is 1.13 eV above the median of 5 series of measurements (whose values span 0.5 eV). Nitrogen moves the valence edge, and this design may miss by another amount.", "this_stack": {"electron_barrier_ev": 2.481, "hole_barrier_ev": 4.678, "r2scan_gap_at_one_k_point_ev": 1.217}, "mean_of_all_stacks": {"electron_barrier_ev": 2.54, "hole_barrier_ev": 4.624, "percent_with_a_gap": 90.0}, "partly_crystallised": false, "strongest_bragg_peak_of_the_cations": 0.159, "mean_atom_of_the_channel_faces": {"bonds_to_insulator_anions": 2.0, "bonds_to_insulator_cations": 0.125, "bonds_along_the_face": 0.0, "share_with_under_four_bonds": 0.0}, "largest_force_left_ev_angstrom": 0.082, "quench_ps": 14.7, "structure_from_learned_potential": {"lattice_angstrom": [[10.88, 0.0, 0.0], [0.0, 10.88, 0.0], [0.0, 0.0, 30.477]], "sites_fractional": [["Si", 0.0054, 0.9861, 0.4397], ["Si", 0.2728, 0.27, 0.4487], ["Si", 0.0203, 0.5134, 0.4366], ["Si", 0.2196, 0.7239, 0.4462], ["Si", 0.5386, 0.0253, 0.451], ["Si", 0.7461, 0.2373, 0.4446], ["Si", 0.4594, 0.4992, 0.4497], ["Si", 0.7976, 0.7759, 0.4495], ["Si", 0.1335, 0.3679, 0.3994], ["Si", 0.3843, 0.1245, 0.4062], ["Si", 0.134, 0.8688, 0.3974], ["Si", 0.3671, 0.6303, 0.3997], ["Si", 0.6254, 0.39, 0.4085], ["Si", 0.8844, 0.1283, 0.4002], ["Si", 0.6364, 0.8746, 0.4072], ["Si", 0.8786, 0.6315, 0.3991], ["Si", 0.0041, 0.2515, 0.3555], ["Si", 0.2582, 0.0048, 0.3582], ["Si", 0.0017, 0.7526, 0.3543], ["Si", 0.251, 0.5001, 0.3553], ["Si", 0.5044, 0.2552, 0.3601], ["Si", 0.7521, 0.9996, 0.358], ["Si", 0.5051, 0.7539, 0.3597], ["Si", 0.7478, 0.5032, 0.3585], ["Si", 0.125, 0.125, 0.3123], ["Si", 0.375, 0.375, 0.3123], ["Si", 0.125, 0.625, 0.3123], ["Si", 0.375, 0.875, 0.3123], ["Si", 0.625, 0.125, 0.3123], ["Si", 0.875, 0.375, 0.3123], ["Si", 0.625, 0.625, 0.3123], ["Si", 0.875, 0.875, 0.3123], ["Si", 0.0, 0.0, 0.2677], ["Si", 0.25, 0.25, 0.2677], ["Si", 0.0, 0.5, 0.2677], ["Si", 0.25, 0.75, 0.2677], ["Si", 0.5, 0.0, 0.2677], ["Si", 0.75, 0.25, 0.2677], ["Si", 0.5, 0.5, 0.2677], ["Si", 0.75, 0.75, 0.2677], ["Si", 0.125, 0.375, 0.2231], ["Si", 0.375, 0.125, 0.2231], ["Si", 0.125, 0.875, 0.2231], ["Si", 0.375, 0.625, 0.2231], ["Si", 0.625, 0.375, 0.2231], ["Si", 0.875, 0.125, 0.2231], ["Si", 0.625, 0.875, 0.2231], ["Si", 0.875, 0.625, 0.2231], ["Si", 0.0, 0.25, 0.1785], ["Si", 0.25, 0.0, 0.1785], ["Si", 0.0, 0.75, 0.1785], ["Si", 0.25, 0.5, 0.1785], ["Si", 0.5, 0.25, 0.1785], ["Si", 0.75, 0.0, 0.1785], ["Si", 0.5, 0.75, 0.1785], ["Si", 0.75, 0.5, 0.1785], ["Si", 0.125, 0.125, 0.1339], ["Si", 0.375, 0.375, 0.1339], ["Si", 0.125, 0.625, 0.1339], ["Si", 0.375, 0.875, 0.1339], ["Si", 0.625, 0.125, 0.1339], ["Si", 0.875, 0.375, 0.1339], ["Si", 0.625, 0.625, 0.1339], ["Si", 0.875, 0.875, 0.1339], ["Si", 0.0003, 0.0034, 0.0879], ["Si", 0.2483, 0.2498, 0.0872], ["Si", 0.9952, 0.5044, 0.0918], ["Si", 0.2471, 0.7525, 0.0876], ["Si", 0.4928, 0.0008, 0.0895], ["Si", 0.7446, 0.2553, 0.0888], ["Si", 0.5009, 0.4974, 0.086], ["Si", 0.747, 0.7479, 0.0889], ["Si", 0.1162, 0.3824, 0.0478], ["Si", 0.3645, 0.1149, 0.0412], ["Si", 0.1174, 0.8758, 0.0408], ["Si", 0.3738, 0.6255, 0.0427], ["Si", 0.6175, 0.3659, 0.0381], ["Si", 0.8755, 0.1353, 0.0459], ["Si", 0.6121, 0.8674, 0.0468], ["Si", 0.8662, 0.6161, 0.0451], ["Si", 0.9759, 0.286, 0.001], ["Si", 0.2604, 0.9734, 0.9924], ["Si", 0.0075, 0.7225, 0.0014], ["Si", 0.2205, 0.523, 0.0032], ["Si", 0.5177, 0.1989, 0.9962], ["Si", 0.7332, 0.0091, 0.0111], ["Si", 0.4717, 0.7683, 0.9956], ["Si", 0.7625, 0.4807, 0.9959], ["O", 0.013, 0.7521, 0.653], ["O", 0.9558, 0.3888, 0.7485], ["O", 0.4603, 0.5799, 0.4951], ["Si", 0.8081, 0.316, 0.6004], ["O", 0.0328, 0.5386, 0.9184], ["O", 0.4178, 0.5556, 0.8186], ["O", 0.5317, 0.4075, 0.5766], ["Be", 0.7808, 0.1531, 0.5318], ["O", 0.9698, 0.84, 0.547], ["Si", 0.5835, 0.5896, 0.9256], ["O", 0.0764, 0.362, 0.6018], ["O", 0.0996, 0.1332, 0.5669], ["O", 0.8355, 0.1514, 0.933], ["Si", 0.7043, 0.6859, 0.7006], ["Si", 0.1666, 0.4832, 0.9111], ["Be", 0.1325, 0.7083, 0.8782], ["O", 0.599, 0.0331, 0.8904], ["O", 0.9987, 0.6445, 0.7618], ["Be", 0.2581, 0.1348, 0.6663], ["O", 0.7691, 0.7071, 0.4954], ["O", 0.3701, 0.8727, 0.9801], ["Be", 0.1406, 0.8582, 0.8295], ["Si", 0.3158, 0.8577, 0.7597], ["Be", 0.7358, 0.4405, 0.6862], ["Si", 0.2903, 0.707, 0.6053], ["Si", 0.5435, 0.2635, 0.5789], ["O", 0.8185, 0.0456, 0.8544], ["Si", 0.9418, 0.5271, 0.7288], ["Si", 0.3102, 0.0544, 0.8204], ["O", 0.3352, 0.0375, 0.6411], ["N", 0.0671, 0.5805, 0.5576], ["O", 0.2268, 0.5929, 0.788], ["O", 0.6288, 0.0988, 0.9906], ["O", 0.8637, 0.4053, 0.5619], ["Be", 0.1528, 0.4596, 0.5781], ["O", 0.2966, 0.1626, 0.7861], ["O", 0.9499, 0.9413, 0.7038], ["Si", 0.0328, 0.2945, 0.8652], ["Si", 0.8776, 0.9839, 0.7486], ["Si", 0.6787, 0.9528, 0.6844], ["O", 0.4044, 0.5239, 0.7275], ["O", 0.1822, 0.8226, 0.7812], ["Be", 0.0821, 0.3428, 0.7718], ["Si", 0.1734, 0.0974, 0.5224], ["O", 0.1617, 0.3588, 0.8811], ["O", 0.0355, 0.7508, 0.8408], ["Si", 0.4874, 0.131, 0.894], ["O", 0.3731, 0.38, 0.4609], ["Si", 0.3304, 0.27, 0.7511], ["Si", 0.4799, 0.6561, 0.5402], ["O", 0.444, 0.2118, 0.5423], ["Si", 0.9056, 0.0791, 0.896], ["N", 0.4729, 0.2152, 0.9426], ["Be", 0.4888, 0.0577, 0.6273], ["O", 0.3042, 0.9208, 0.7126], ["Si", 0.9097, 0.855, 0.6622], ["O", 0.3472, 0.2256, 0.6982], ["O", 0.8079, 0.2601, 0.4951], ["N", 0.5326, 0.9554, 0.6713], ["Si", 0.5417, 0.3354, 0.9143], ["O", 0.2129, 0.3569, 0.7545], ["O", 0.3899, 0.6091, 0.5816], ["Si", 0.7409, 0.7097, 0.5493], ["Si", 0.93, 0.7308, 0.8025], ["N", 0.1181, 0.6139, 0.4622], ["Si", 0.3857, 0.9167, 0.6679], ["O", 0.2208, 0.5905, 0.8776], ["Be", 0.3205, 0.2977, 0.5351], ["O", 0.6502, 0.8928, 0.8203], ["Si", 0.862, 0.8576, 0.9346], ["Be", 0.0707, 0.7378, 0.5584], ["Be", 0.9492, 0.948, 0.5156], ["O", 0.9057, 0.1217, 0.7601], ["N", 0.7929, 0.5588, 0.7152], ["O", 0.8474, 0.0348, 0.5371], ["O", 0.2159, 0.8245, 0.8813], ["O", 0.2492, 0.465, 0.9542], ["O", 0.9634, 0.9502, 0.9132], ["O", 0.2143, 0.7838, 0.5687], ["O", 0.7658, 0.3846, 0.6429], ["O", 0.8136, 0.6498, 0.8118], ["O", 0.6851, 0.3427, 0.9182], ["Be", 0.304, 0.8546, 0.5303], ["O", 0.0286, 0.532, 0.6858], ["Be", 0.4334, 0.061, 0.5396], ["O", 0.6172, 0.6308, 0.5544], ["O", 0.9444, 0.7451, 0.9523], ["O", 0.9628, 0.4587, 0.4845], ["O", 0.6438, 0.1342, 0.4561], ["O", 0.4241, 0.4326, 0.6502], ["O", 0.7066, 0.5672, 0.9559], ["Be", 0.6698, 0.8591, 0.774], ["O", 0.2894, 0.0064, 0.5329], ["O", 0.6244, 0.4998, 0.7902], ["O", 0.2031, 0.6114, 0.632], ["Be", 0.0638, 0.5601, 0.5076], ["N", 0.3621, 0.0579, 0.8728], ["O", 0.0266, 0.2869, 0.8135], ["O", 0.7457, 0.0718, 0.6641], ["N", 0.2042, 0.0224, 0.9422], ["O", 0.9009, 0.9483, 0.6197], ["O", 0.2738, 0.8046, 0.4845], ["O", 0.709, 0.8531, 0.5611], ["O", 0.8993, 0.8907, 0.4623], ["Si", 0.0679, 0.2192, 0.6096], ["O", 0.6995, 0.2295, 0.5725], ["Be", 0.9298, 0.5461, 0.5721], ["O", 0.9072, 0.2012, 0.6133], ["O", 0.5168, 0.7066, 0.9493], ["Si", 0.1108, 0.6496, 0.6718], ["Be", 0.7199, 0.6089, 0.7777], ["Si", 0.3681, 0.6016, 0.7697], ["Be", 0.8799, 0.376, 0.512], ["Be", 0.8501, 0.9155, 0.5707], ["O", 0.1902, 0.6943, 0.7122], ["O", 0.2883, 0.4014, 0.5675], ["Be", 0.866, 0.2569, 0.7671], ["O", 0.7569, 0.8431, 0.897], ["O", 0.1736, 0.0006, 0.8392], ["O", 0.0644, 0.0254, 0.4903], ["O", 0.4069, 0.7403, 0.7593], ["O", 0.5077, 0.2635, 0.8668], ["Si", 0.6079, 0.3681, 0.763], ["O", 0.0736, 0.234, 0.966], ["O", 0.5034, 0.2101, 0.6279], ["Be", 0.5565, 0.5507, 0.8337], ["O", 0.7226, 0.9606, 0.7391], ["O", 0.6623, 0.728, 0.7509], ["O", 0.4521, 0.802, 0.5416], ["Si", 0.4983, 0.5069, 0.6875], ["Be", 0.1148, 0.1377, 0.9364], ["O", 0.8003, 0.918, 0.9767], ["O", 0.837, 0.6449, 0.5803], ["O", 0.5148, 0.0138, 0.5798], ["O", 0.516, 0.9911, 0.5016], ["O", 0.603, 0.4066, 0.7076], ["Be", 0.4043, 0.4573, 0.5925], ["O", 0.5822, 0.6249, 0.6754], ["O", 0.6077, 0.6053, 0.8742], ["Be", 0.8532, 0.0764, 0.6347], ["O", 0.4696, 0.3125, 0.767], ["Be", 0.2822, 0.5659, 0.8345], ["O", 0.1284, 0.638, 0.9914], ["Be", 0.8087, 0.2893, 0.9283], ["Be", 0.1438, 0.6876, 0.7594], ["Si", 0.2411, 0.9702, 0.8925], ["O", 0.4885, 0.4703, 0.9271], ["Be", 0.9334, 0.4467, 0.9271], ["O", 0.0394, 0.1523, 0.8863], ["Be", 0.43, 0.2883, 0.6612], ["O", 0.3597, 0.7914, 0.6405], ["O", 0.3816, 0.9483, 0.7939], ["Si", 0.7007, 0.9513, 0.8642], ["N", 0.2251, 0.2278, 0.4991], ["O", 0.1301, 0.1683, 0.653], ["Be", 0.5642, 0.9072, 0.551], ["N", 0.8747, 0.3852, 0.9724], ["N", 0.7597, 0.81, 0.673], ["O", 0.9061, 0.8697, 0.7833], ["O", 0.9133, 0.3522, 0.8893], ["O", 0.7279, 0.2893, 0.7673]]}, "structure_after_r2scan": {"lattice_angstrom": [[10.88, 0.0, 0.0], [0.0, 10.88, 0.0], [0.0, 0.0, 30.477]], "sites_fractional": [["Si", 0.0054, 0.9844, 0.4392], ["Si", 0.2752, 0.2678, 0.4487], ["Si", 0.0229, 0.5134, 0.437], ["Si", 0.2225, 0.7231, 0.4464], ["Si", 0.5431, 0.0238, 0.4515], ["Si", 0.7479, 0.2342, 0.4449], ["Si", 0.4622, 0.4937, 0.4504], ["Si", 0.7993, 0.774, 0.4491], ["Si", 0.1351, 0.3672, 0.4], ["Si", 0.3876, 0.1232, 0.4068], ["Si", 0.136, 0.868, 0.3979], ["Si", 0.3697, 0.6267, 0.4009], ["Si", 0.6275, 0.388, 0.4093], ["Si", 0.8854, 0.1278, 0.4001], ["Si", 0.6379, 0.873, 0.4075], ["Si", 0.8805, 0.6296, 0.3993], ["Si", 0.0051, 0.2521, 0.3555], ["Si", 0.2588, 0.0051, 0.3581], ["Si", 0.0024, 0.753, 0.3544], ["Si", 0.2516, 0.5001, 0.3555], ["Si", 0.5051, 0.2548, 0.3601], ["Si", 0.7524, 0.9989, 0.3579], ["Si", 0.5048, 0.7523, 0.3596], ["Si", 0.7482, 0.5028, 0.3584], ["Si", 0.125, 0.125, 0.3123], ["Si", 0.375, 0.375, 0.3123], ["Si", 0.125, 0.625, 0.3123], ["Si", 0.375, 0.875, 0.3123], ["Si", 0.625, 0.125, 0.3123], ["Si", 0.875, 0.375, 0.3123], ["Si", 0.625, 0.625, 0.3123], ["Si", 0.875, 0.875, 0.3123], ["Si", 0.0, 0.0, 0.2677], ["Si", 0.25, 0.25, 0.2677], ["Si", 0.0, 0.5, 0.2677], ["Si", 0.25, 0.75, 0.2677], ["Si", 0.5, 0.0, 0.2677], ["Si", 0.75, 0.25, 0.2677], ["Si", 0.5, 0.5, 0.2677], ["Si", 0.75, 0.75, 0.2677], ["Si", 0.125, 0.375, 0.2231], ["Si", 0.375, 0.125, 0.2231], ["Si", 0.125, 0.875, 0.2231], ["Si", 0.375, 0.625, 0.2231], ["Si", 0.625, 0.375, 0.2231], ["Si", 0.875, 0.125, 0.2231], ["Si", 0.625, 0.875, 0.2231], ["Si", 0.875, 0.625, 0.2231], ["Si", 0.0, 0.25, 0.1785], ["Si", 0.25, 0.0, 0.1785], ["Si", 0.0, 0.75, 0.1785], ["Si", 0.25, 0.5, 0.1785], ["Si", 0.5, 0.25, 0.1785], ["Si", 0.75, 0.0, 0.1785], ["Si", 0.5, 0.75, 0.1785], ["Si", 0.75, 0.5, 0.1785], ["Si", 0.125, 0.125, 0.1339], ["Si", 0.375, 0.375, 0.1339], ["Si", 0.125, 0.625, 0.1339], ["Si", 0.375, 0.875, 0.1339], ["Si", 0.625, 0.125, 0.1339], ["Si", 0.875, 0.375, 0.1339], ["Si", 0.625, 0.625, 0.1339], ["Si", 0.875, 0.875, 0.1339], ["Si", 0.9994, 0.0055, 0.088], ["Si", 0.2485, 0.2494, 0.0877], ["Si", 0.9945, 0.5051, 0.092], ["Si", 0.2463, 0.7533, 0.0883], ["Si", 0.492, 0.0008, 0.0893], ["Si", 0.7454, 0.2549, 0.0887], ["Si", 0.5023, 0.4971, 0.0862], ["Si", 0.7454, 0.7492, 0.0897], ["Si", 0.1159, 0.381, 0.0487], ["Si", 0.3642, 0.1171, 0.0406], ["Si", 0.1173, 0.8773, 0.0416], ["Si", 0.3738, 0.6263, 0.044], ["Si", 0.6205, 0.367, 0.0374], ["Si", 0.8763, 0.1376, 0.045], ["Si", 0.6108, 0.8657, 0.047], ["Si", 0.8642, 0.6189, 0.0459], ["Si", 0.9783, 0.2891, 0.0001], ["Si", 0.2608, 0.9719, 0.9933], ["Si", 0.0058, 0.7246, 0.0031], ["Si", 0.2184, 0.5247, 0.0061], ["Si", 0.5209, 0.1994, 0.9966], ["Si", 0.7333, 0.0081, 0.0126], ["Si", 0.4707, 0.7662, 0.9961], ["Si", 0.7669, 0.4838, 0.9958], ["O", 0.0144, 0.7453, 0.6523], ["O", 0.9541, 0.3787, 0.7477], ["O", 0.4656, 0.576, 0.4959], ["Si", 0.8117, 0.3113, 0.5997], ["O", 0.0523, 0.5569, 0.913], ["O", 0.4306, 0.564, 0.8161], ["O", 0.5363, 0.4025, 0.5773], ["Be", 0.7827, 0.1479, 0.5298], ["O", 0.9753, 0.8368, 0.5469], ["Si", 0.5833, 0.5872, 0.9253], ["O", 0.0822, 0.3561, 0.6009], ["O", 0.1021, 0.1259, 0.5668], ["O", 0.8362, 0.1627, 0.9305], ["Si", 0.707, 0.6806, 0.699], ["Si", 0.1856, 0.4844, 0.9111], ["Be", 0.1178, 0.6842, 0.8829], ["O", 0.5972, 0.0258, 0.8895], ["O", 0.0016, 0.6328, 0.7625], ["Be", 0.2592, 0.1282, 0.666], ["O", 0.7708, 0.7047, 0.4953], ["O", 0.3699, 0.8709, 0.9808], ["Be", 0.1411, 0.8437, 0.8329], ["Si", 0.3118, 0.8572, 0.7597], ["Be", 0.7371, 0.4355, 0.6853], ["Si", 0.2947, 0.7027, 0.6059], ["Si", 0.5471, 0.2582, 0.5787], ["O", 0.8172, 0.0435, 0.8541], ["Si", 0.9438, 0.5189, 0.7283], ["Si", 0.3067, 0.0514, 0.8217], ["O", 0.3381, 0.0329, 0.6407], ["N", 0.0735, 0.5769, 0.558], ["O", 0.235, 0.5879, 0.7874], ["O", 0.6303, 0.0981, 0.9919], ["O", 0.8682, 0.4013, 0.5619], ["Be", 0.1576, 0.4537, 0.5765], ["O", 0.2953, 0.1621, 0.7878], ["O", 0.9531, 0.9325, 0.7035], ["Si", 0.0439, 0.2971, 0.8663], ["Si", 0.8806, 0.9752, 0.748], ["Si", 0.6807, 0.948, 0.684], ["O", 0.4106, 0.5251, 0.726], ["O", 0.1827, 0.8145, 0.783], ["Be", 0.0849, 0.338, 0.7706], ["Si", 0.1763, 0.0934, 0.5218], ["O", 0.1719, 0.3542, 0.8859], ["O", 0.0329, 0.7364, 0.8413], ["Si", 0.4873, 0.1262, 0.894], ["O", 0.3747, 0.3767, 0.4645], ["Si", 0.3298, 0.2645, 0.7505], ["Si", 0.4845, 0.6527, 0.5406], ["O", 0.4482, 0.2074, 0.542], ["Si", 0.9039, 0.0826, 0.8951], ["N", 0.4815, 0.2137, 0.9421], ["Be", 0.4914, 0.0532, 0.6271], ["O", 0.3003, 0.9217, 0.7126], ["Si", 0.9123, 0.8494, 0.6611], ["O", 0.3495, 0.2179, 0.698], ["O", 0.8132, 0.2582, 0.495], ["N", 0.5336, 0.9525, 0.6727], ["Si", 0.5481, 0.3318, 0.9122], ["O", 0.2129, 0.3523, 0.7513], ["O", 0.3944, 0.6052, 0.5823], ["Si", 0.7446, 0.7056, 0.5489], ["Si", 0.9304, 0.7215, 0.8021], ["N", 0.1199, 0.6137, 0.4625], ["Si", 0.3864, 0.9134, 0.6686], ["O", 0.2422, 0.5863, 0.8774], ["Be", 0.3257, 0.2958, 0.5329], ["O", 0.6531, 0.8857, 0.8195], ["Si", 0.862, 0.8597, 0.935], ["Be", 0.0761, 0.7346, 0.5583], ["Be", 0.9531, 0.9434, 0.5149], ["O", 0.9084, 0.1144, 0.7593], ["N", 0.7945, 0.5529, 0.7157], ["O", 0.8512, 0.0311, 0.537], ["O", 0.2028, 0.8155, 0.8839], ["O", 0.2521, 0.4677, 0.9572], ["O", 0.961, 0.9558, 0.9145], ["O", 0.2186, 0.7814, 0.5702], ["O", 0.7704, 0.3782, 0.6429], ["O", 0.8116, 0.6426, 0.8097], ["O", 0.6913, 0.3497, 0.9138], ["Be", 0.3077, 0.8516, 0.5308], ["O", 0.0314, 0.5256, 0.6858], ["Be", 0.4368, 0.0568, 0.5394], ["O", 0.6212, 0.6268, 0.5558], ["O", 0.9442, 0.7474, 0.9534], ["O", 0.9666, 0.4586, 0.4852], ["O", 0.6486, 0.1312, 0.4605], ["O", 0.4234, 0.4263, 0.6497], ["O", 0.7053, 0.5683, 0.9566], ["Be", 0.6714, 0.8507, 0.7732], ["O", 0.2925, 0.003, 0.5335], ["O", 0.6311, 0.4905, 0.7891], ["O", 0.2085, 0.607, 0.6331], ["Be", 0.0683, 0.5581, 0.5077], ["N", 0.3591, 0.0528, 0.8742], ["O", 0.0463, 0.2922, 0.8151], ["O", 0.7495, 0.0661, 0.664], ["N", 0.2022, 0.0181, 0.9432], ["O", 0.904, 0.9438, 0.6193], ["O", 0.2761, 0.7993, 0.486], ["O", 0.7132, 0.8488, 0.5616], ["O", 0.901, 0.8885, 0.4628], ["Si", 0.0713, 0.2135, 0.6087], ["O", 0.7028, 0.2249, 0.5725], ["Be", 0.9352, 0.5423, 0.5714], ["O", 0.9105, 0.1969, 0.6131], ["O", 0.5138, 0.7022, 0.9498], ["Si", 0.1128, 0.6444, 0.6716], ["Be", 0.725, 0.598, 0.7737], ["Si", 0.3746, 0.6041, 0.7677], ["Be", 0.8847, 0.3733, 0.5118], ["Be", 0.8547, 0.9112, 0.5698], ["O", 0.1883, 0.6911, 0.7126], ["O", 0.2932, 0.3975, 0.5664], ["Be", 0.8608, 0.2476, 0.7607], ["O", 0.7593, 0.841, 0.8969], ["O", 0.1721, 0.9917, 0.8405], ["O", 0.0673, 0.0215, 0.4899], ["O", 0.4075, 0.7437, 0.7567], ["O", 0.5101, 0.2567, 0.8658], ["Si", 0.607, 0.3622, 0.7612], ["O", 0.0754, 0.2303, 0.9665], ["O", 0.5066, 0.2053, 0.628], ["Be", 0.5671, 0.5526, 0.8322], ["O", 0.7259, 0.953, 0.7389], ["O", 0.662, 0.7209, 0.749], ["O", 0.4563, 0.7983, 0.543], ["Si", 0.5005, 0.5025, 0.6854], ["Be", 0.114, 0.1341, 0.9364], ["O", 0.798, 0.9202, 0.9766], ["O", 0.8424, 0.641, 0.5796], ["O", 0.5196, 0.0102, 0.5801], ["O", 0.5181, 0.9854, 0.5019], ["O", 0.6033, 0.4023, 0.7063], ["Be", 0.4076, 0.4526, 0.5912], ["O", 0.5882, 0.6171, 0.6728], ["O", 0.6107, 0.6056, 0.8743], ["Be", 0.8549, 0.0718, 0.6333], ["O", 0.468, 0.3104, 0.7664], ["Be", 0.2965, 0.5686, 0.8334], ["O", 0.122, 0.6343, 0.993], ["Be", 0.8168, 0.3017, 0.9251], ["Be", 0.1463, 0.6802, 0.7601], ["Si", 0.2371, 0.9612, 0.8936], ["O", 0.491, 0.4656, 0.9258], ["Be", 0.9464, 0.4642, 0.9255], ["O", 0.0397, 0.1536, 0.8859], ["Be", 0.4308, 0.2826, 0.6608], ["O", 0.3634, 0.7863, 0.6419], ["O", 0.3777, 0.9471, 0.7942], ["Si", 0.7012, 0.9465, 0.8634], ["N", 0.2263, 0.2242, 0.4991], ["O", 0.1316, 0.1628, 0.6527], ["Be", 0.5685, 0.9038, 0.5508], ["N", 0.8843, 0.3965, 0.9709], ["N", 0.7623, 0.8052, 0.6721], ["O", 0.9089, 0.8615, 0.783], ["O", 0.9274, 0.3651, 0.8892], ["O", 0.7245, 0.2783, 0.7634]]}, "definitions": "The barrier for holes is the channel's valence edge less the insulator's, and that for electrons is the insulator's conduction edge less the channel's. By our own rule, the glass's valence edge passes over one filled level for every 20 anions, which in oxides usually puts it 0.2 to 0.7 eV under the highest, and with nitrogen can put it further. Its conduction edge passes over up to as many empty levels that are spread over fewer than ten atoms.", "run_times": ["r²SCAN and HSE06 on the channel's crystal in our DFT code (8 atoms): 26 s on 16 vCPUs (Intel Xeon).", "melt, quench and vibrations of the glass with PET-MAD, 6 runs (131 atoms): 1,897 to 3,023 s each on 4 vCPUs (AMD EPYC, Intel Xeon).", "r²SCAN relaxation of the glass in our DFT code, 6 runs (131 atoms): 101 to 487 s each on 16 vCPUs (AMD EPYC, Intel Xeon).", "levels of the glass in our DFT code, once with HSE06 and twice with dielectric-dependent PBE0, 6 runs (131 atoms): 268 to 465 s each on 16 vCPUs (AMD EPYC, Intel Xeon).", "melt and quench of the insulator on the channel with PET-MAD, 10 runs (249 atoms): 627 to 3,431 s each on 16 vCPUs (AMD EPYC, Intel Xeon).", "r²SCAN relaxation of the stack in our DFT code, 10 runs (249 atoms): 78 to 271 s each on 16 vCPUs (AMD EPYC, Intel Xeon)."]}